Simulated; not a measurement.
{"formula": "US2Br2", "space_group": "C2/m", "property": "magnetic ordering temperature, exchange couplings and magnons", "method": {"name": "r²SCAN+rVV10 fit to collinear orders' energies, with a classical Monte Carlo", "program": "The DFT code and UppASD 6.0.2", "known_error": "Our tests had too few crystals with such spins to give its error."}, "notes": ["The couplings are from the energies of collinear orders, with the relaxed crystal held. 14 runs were made, in cells of up to 20 atoms. The k-meshes have 16 to 36 points.", "The Curie–Weiss temperature is much rougher than an ordering temperature, and can have the wrong sign where couplings compete.", "With the same couplings, quantum spins S would have mean-field and Curie–Weiss temperatures (S + 1)/S times as large as these classical ones.", "The remaining notes are on the crystal's structure and ground state.", "A partly filled 5f shell has several states in r²SCAN, and a calculation can end in one that is up to 0.1 eV per atom above the lowest, with another gap and another ranking of the magnetic orders.", "The ground state's moments on uranium are the spins alone, without the orbital moments that spin–orbit coupling brings. The real moments on uranium, and their order, may be quite different, or they may vanish.", "r²SCAN puts the filled 5f levels of uranium too high and the empty ones too low, so the real gap may be much wider than r²SCAN's, as it was by 1.5 to 2 eV in our tests of three dioxides.", "r²SCAN+rVV10 can choose the wrong magnetic order, or give one to a crystal that really has none."], "caution": "Some of these results are doubtful; see the notes after them.", "structure": {"cell": {"a": 7.089, "b": 12.799, "c": 7.033, "beta": 111.78}, "sites": [["U", "4g", 0, 0.1447, 0], ["S", "4i", 0.1325, 0, 0.3139], ["S", "4i", 0.311, 0, 0.1399], ["Br", "8j", 0.2366, 0.1985, 0.7483]], "relaxed_in": "r²SCAN+rVV10", "starting_structure": "a calculated one, made by putting other elements into a structure from the Materials Project or the Crystallography Open Database and relaxing it with the learned potential PET-OMat"}, "values": {"neel_temperature_K": null}, "ground_state": {"method": "r²SCAN+rVV10", "program": "dft", "energy_above_hull_meV_per_atom": 0, "magnetic_order": "antiferromagnetic"}, "notes_on_the_results": {"notes": ["Those differ slightly, which adds to the error of any difference between the runs, and can by itself fail a check.", "Because of the f moments of U, none of the figures below is given as a value.", "They are fitted to E = −Σ J e·e over pairs of unit vectors, so a positive J favours parallel spins. There are 6 couplings, out to 7.3 Å, which take in those of longer bonds. Of the couplings, 4 are too small to tell from none, and taken as none. The fit misses the energies by 0.15 meV per spin, where those energies span 6.2 meV per spin. So large a misfit could hide weak couplings that matter, so the results are rough. The spins are U 2.0 μB, by the orders' net moments. Spin–orbit coupling is left out, and the functional describes the f moments of U badly, so what follows may be far from the truth.", "The chief couplings in meV, each with the first atom's number of such neighbours and how their spins lie: U–U −3.62 (1 at 3.70 Å, opposed), +1.20 (2 at 4.45 Å, parallel).", "All of one atom's couplings add up to: U +6.02 meV. In such a sum each counts as positive where it favours this order. In the model, parallel spins lie 3.6 meV per spin above this order, with the structure held.", "In the model this order is stable against every small turn, so no spiral, canting or other order lies lower.", "In a classical Monte Carlo (UppASD) it orders at 6.5 K, against 23 K in mean field. In one direction its order has next to no stiffness, since its layers or chains are hardly coupled or since couplings cancel, and a lone layer or chain of such spins never quite orders. So the Monte Carlo's figure is only an estimate: the temperature at which the order spreads across the finite sample that was simulated, or across one of its layers. Whether and where the real crystal orders would depend on its anisotropy and on quantum fluctuations, which are left out. The Curie–Weiss temperature is −4.7 K for these classical spins.", "Magnons, by UppASD's linear spin-wave theory without anisotropy: their band is 7.6 meV wide, and long waves travel at 2.2 km/s in the fastest direction. The long waves' speed in the slowest direction couldn't be settled."]}, "run_times": {"this_property": ["r²SCAN+rVV10 single point, 10 runs (20 atoms, spin-polarised): from 5 s to 19 s (both of those: 18 k-points) on 16 vCPUs, summing to 2.0 min.", "r²SCAN+rVV10 single point, 2 runs (10 atoms, 36 k-points, spin-polarised): 25 to 65 s each on 4 vCPUs (Intel Xeon).", "r²SCAN+rVV10 single point, 2 runs (20 atoms, spin-polarised): 38 s (16 k-points) and 62 s (18 k-points) on 16 vCPUs.", "UppASD, classical Heisenberg Monte Carlo temperature scan with the model's ground state and spin waves (4 spins and 6 couplings per cell, supercells of some thousands of spins): 36 s on 16 vCPUs (AMD EPYC).", "Together these used 75 vCPU-minutes."]}}